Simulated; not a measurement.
{"formula": "GdY7O12", "space_group": "I2_12_12_1", "property": "vacancy", "of": {"defect": "Y vacancy", "site": ["Y", "4a", 0.7816, 0, 0.25], "charge": 0}, "method": {"name": "r²SCAN supercell, relaxed in a fixed cell", "program": "dft", "known_error": "In 25 pure metals the vacancy's energy was 0.3 eV from the measured one on average and up to 1.1 eV off, and five vacancies other than O's in compounds with a gap were 0.2 to 1.1 eV too low; no alloy or metallic compound was checked, and of magnetic compounds only two oxides, whose O vacancies were 0.3 and 0.9 eV too high."}, "notes": ["It is in a ferromagnetic supercell of 80 atoms that repeats every 10.6 Å.", "In the compound the chemical potential of Y is at most its element's, and wherever it is lower, the vacancy costs less by as much.", "Only the neutral defect was calculated, though in a crystal with a gap a charged one may cost less.", "An element's sites are numbered in the order in which the structure lists them.", "The remaining notes are on the crystal's structure and ground state.", "The gap in r²SCAN is typically 20 to 30% too narrow, by our tests.", "r²SCAN can choose the wrong magnetic order, or give one to a crystal that really has none."], "caution": "Some of these results are doubtful; see the notes after them.", "structure": {"cell": {"a": 10.63, "b": 10.633, "c": 10.639}, "sites": [["Gd", "4c", 0, 0.25, 0.2181], ["Y", "4a", 0.2832, 0, 0.25], ["Y", "4a", 0.7816, 0, 0.25], ["Y", "4b", 0.25, 0.2167, 0], ["Y", "4b", 0.25, 0.7176, 0], ["Y", "4c", 0, 0.25, 0.7174], ["Y", "8d", 0.0007, 0.4998, 0.9988], ["O", "8d", 0.0982, 0.1408, 0.8698], ["O", "8d", 0.0996, 0.3608, 0.3718], ["O", "8d", 0.1297, 0.4012, 0.6414], ["O", "8d", 0.1307, 0.0963, 0.139], ["O", "8d", 0.1404, 0.13, 0.5985], ["O", "8d", 0.1423, 0.3706, 0.0979]], "relaxed_in": "r²SCAN", "starting_structure": "a guess, made by putting other elements into another crystal's structure, and relaxing or resizing it with learned potentials"}, "values": {"formation_energy_with_its_atom_put_in_its_element_eV": 13.78, "the_same_with_no_atom_moved_eV": 15.61, "element_as": "hcp Y (space group P6_3/mmc, ferromagnetic in r²SCAN, unlike the real metal; the moments lower that metal by about 40 meV per Y atom)", "change_of_net_moment_muB": -1.0}, "ground_state": {"method": "r²SCAN", "program": "dft", "energy_above_hull_meV_per_atom": 1, "magnetic_order": "ferromagnetic", "kind_of_order_is_decided_in_this_method": false}, "notes_on_the_results": {"notes": ["Of the sites that DFT relaxed, the cheapest is Y2.", "Relaxing moves the nearest atoms: 6 O by between 0.23 Å inwards and 0.35 Å outwards. That counts only the distance from the site, and the whole move is up to 0.94 Å. The distances that shorten by 0.4 Å or more, to under 3.6 Å, are 1 O–O from 3.12 to 1.33 Å, 4 O–Y from 4.20 to 3.46 Å, 2 O–Y from 4.00 to 3.45 Å and 4 O–O from 3.49 to 3.05 Å.", "The crystal's gap in r²SCAN is 4.41 eV, and the vacancy leaves 1.0 empty states in it, about 1.1 eV above the valence band. Its filled levels lie up to about 0.2 eV above the valence band.", "Many real oxides, nitrides and halides trap a hole on one or two anions beside a cation's vacancy, and a functional without exact exchange tends to spread it. So such a vacancy's empty levels may lie much deeper in the gap, and nothing here shows that it is a shallow acceptor.", "A learned potential (PET-OMat) gave DFT its first guesses. It also pushed the atoms around this vacancy to look for other minima, and the lowest that it reached in that way led DFT to the form that counts. Such a search can miss a still lower one. 21 further starting structures for DFT, on three of the sites, had a new bond between two of the vacancy's anions, or one anion moved into the empty site. Those gave no clearly lower form. Also relaxed: Y3 from a pushed guess, 0.01 eV higher (its largest move is O's 0.92 Å and its shortest new contact is O–O at 1.33 Å); Y1 from a pushed guess, 0.09 eV higher (its largest move is O's 0.95 Å and its shortest new contact is O–O at 1.33 Å); Y4 from a pushed guess, 0.12 eV higher (its largest move is O's 0.95 Å and its shortest new contact is O–O at 1.33 Å); Y5 from a pushed guess, 0.15 eV higher; Y6 from a pushed guess, 0.68 eV higher; Y2 from a starting structure with bonded anions, 0.83 eV higher; Y3 from a starting structure with bonded anions, 0.83 eV higher; Y1 from a starting structure with bonded anions, 0.83 eV higher; Y3 from its first guess, 0.94 eV higher; Y6 from its first guess, 0.94 eV higher; Y1 from its first guess, 1.02 eV higher; Y2 from its first guess, 1.02 eV higher; and 14 more.", "The remaining notes are on the crystal's structure and ground state.", "The magnetic order is undecided, since the lowest states are too close to rank with confidence.", "The gap depends on the order: in r²SCAN and on the same k-points, another state, with opposed spins and no net moment, has a gap that is 0.08 eV wider."]}, "run_times": {"this_property": ["The learned potential PET-OMat, relaxations of a supercell with a vacancy (79 atoms, 6 defect positions): 2.7 min on 16 vCPUs (AMD EPYC).", "r²SCAN relaxation in a fixed cell, 39 runs (4 k-points, spin-polarised): from 47 s (80 atoms, 5 steps) to 3.8 min (79 atoms, 25 steps) on 16 vCPUs, summing to 59 min.", "r²SCAN single point, 21 runs (spin-polarised): from 20 s (79 atoms, 4 k-points) to 2.0 min (79 atoms, 3×3×3 k-mesh) on 16 vCPUs (AMD EPYC), summing to 17 min.", "r²SCAN single point (40 atoms, 2×2×2 k-mesh, spin-polarised): 32 s on 4 vCPUs (AMD EPYC).", "Together these used 21 vCPU-hours.", "Its runs, timed or not, include those on the perfect crystal, but not any shared ones behind its element's energy."]}}